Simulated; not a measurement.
{"material": "amorphous SiO₂/largely crystalline HfO₂ with an oxide layer of 75% B and 25% Zr", "family": "dipole layers between amorphous silica and largely crystalline hafnia", "design": {"dopant": "B", "codopant": "Zr", "share": 25}, "added_cations_1e14_per_cm2": {"B": 5.44, "Zr": 1.81}, "method": "Learned potentials made this structure. NEP89 quenched the two films, and PET-MAD relaxed them, and then, with every mass set to 25 u, melted the middle of the stack at 5000 K, held it at 3200 K for 4.5 ps, cooled it to 1400 K in 9 ps and then to 100 K, and relaxed it. r²SCAN at 500 eV (PAW, Γ point, dipole correction) then relaxed it for up to 12 steps, towards 0.12 eV/Å. Atoms tagged 0 stayed where the potentials put them, and those tagged 2 moved as one body. The undoped stacks' and crystalline oxides' values were calculated beforehand in the DFT code, with the same PAW files. A threshold shift is the vacuum step of a blank, which is the same stack with a layer of HfO₂, less this stack's.", "check_against_measurements": "This method missed its check: for six elements, differences between mean shifts were 0.32 V off, where 0.25 was allowed and predicting no change gives 0.44. That supports a large change's direction, and not its size. The other quantities are unchecked. No measured shift was compared for B. No measured shift was compared for Zr.", "limits": "There is no silicon channel, gate metal or fixed charge, and the layer was put at the interface by hand. The potentials have no explicit long-range electrostatics. PET-MAD's energies favour large dipoles more than r²SCAN's do, so it probably exaggerates differences between layers. The slab's free faces can set its gap. The melt's height is fixed by an assumed volume for each oxide, which the added thickness mostly repeats.", "note": "This is one small glass. Its step scatters from glass to glass by 0.6 to 1.2 V, depending on the layer, so only the mean of many is a prediction. A state's shares are as the DFT code divides it among the atoms, and another division would give other shares.", "zero_of_the_shifts": "The blank only adds HfO₂ to HfO₂, which should shift nothing, yet its vacuum step lies 0.26 ± 0.05 V from that of the stack with no layer, for an unknown cause. So the zero of these shifts is unsure by about that much, and those from the blank were mostly more negative than the measured ones. This layer's mean shift is negative from the blank and positive from the stack with no layer, so the calculation doesn't show which way it moves a threshold.", "threshold_shift_of_all_cells_V": {"mean": -0.006, "standard_error": 0.083, "cells": 126, "mean_from_the_stack_with_no_layer": 0.252}, "r2SCAN": {"vacuum_step_hafnia_less_silica_eV": -2.319, "slab_gap_eV": 3.391, "highest_filled_state_shares": {"Si": 0.03, "O": 0.95, "Hf": 0.02, "Zr": 0.01, "B": 0.0}, "lowest_empty_state_shares": {"Si": 0.0, "O": 0.39, "Hf": 0.61, "Zr": 0.0, "B": 0.0}, "threshold_shift_V": 1.071, "largest_force_left_eV_per_angstrom": 0.952, "dopants": {"B": {"effective_coordination_number": 3.07, "oxygen_bond_angstrom": 1.383, "share_of_its_oxygens_on_Si": 0.39, "share_of_its_oxygens_on_Hf": 0.56}, "Zr": {"effective_coordination_number": 4.6, "oxygen_bond_angstrom": 2.041, "share_of_its_oxygens_on_Si": 0.44, "share_of_its_oxygens_on_Hf": 0.44}}, "Si_O_Si_bridges": 41, "oxygens_on_one_Si": 14, "O_O_bonds": 0}, "structure_from_the_learned_potentials": {"cell_angstrom": [10.5, 10.5, 29.0], "elements": "Si O O O O O O Si O Si O O Si O Si Si O O O O O O O Si O Si Si Si O Si O O Si O Si O O O Si Si O O O O O O Si Si O O O O O O Si Si O O O O O Si Si O O O O Si O Si O Si Hf O O Hf O O Hf Hf Hf O O Hf O O Hf O O O O O O Hf Hf O O Hf O O O O O O O O Hf O O Hf O O Hf Hf O O Hf O O O O O O Hf O Hf O O O Hf O O O Hf Hf Hf Hf O O O O O Hf Hf O Zr O B O O B B B O O O O O Zr B B O O O O", "tags": "111010101010111010011001010101100011111010010110000111001101001101000001211112221112221121212212111211121112221221221211222121111212212121212222111111111111111111111", "positions_angstrom": [[8.779, 4.85, 14.847], [4.277, 7.594, 10.432], [1.504, 4.013, 14.206], [4.388, 4.452, 6.266], [1.261, 6.212, 12.771], [7.135, 4.186, 6.199], [3.709, 10.094, 10.568], [8.097, 5.47, 6.574], [6.619, 1.979, 13.556], [2.338, 1.19, 6.01], [5.985, 1.233, 9.998], [5.652, 2.505, 7.643], [5.771, 7.762, 9.817], [6.883, 6.602, 10.052], [8.935, 4.512, 11.661], [0.326, 8.301, 8.635], [8.1, 7.864, 12.01], [5.387, 7.601, 8.243], [7.51, 8.94, 7.177], [8.836, 10.278, 11.675], [3.575, 5.344, 13.093], [2.685, 3.723, 7.978], [7.8, 0.941, 7.767], [0.831, 2.596, 11.275], [9.202, 10.196, 5.621], [5.252, 2.612, 13.036], [0.176, 9.542, 5.953], [2.069, 4.8, 12.926], [9.549, 5.746, 5.873], [4.431, 1.038, 10.558], [9.618, 5.902, 11.156], [5.148, 8.707, 5.982], [6.307, 1.23, 8.415], [0.181, 9.492, 7.567], [3.016, 8.626, 10.584], [5.489, 4.101, 12.455], [9.63, 8.122, 9.714], [6.617, 9.896, 12.99], [7.31, 5.222, 9.324], [5.132, 10.328, 6.238], [8.614, 4.631, 13.264], [1.743, 5.409, 6.038], [5.978, 4.854, 8.48], [1.914, 3.779, 11.679], [0.517, 6.892, 7.845], [3.544, 1.988, 9.628], [7.136, 0.529, 14.047], [0.481, 6.482, 6.271], [0.49, 7.967, 5.485], [2.345, 2.781, 5.552], [3.814, 0.568, 5.692], [6.498, 9.095, 10.436], [1.765, 8.513, 9.512], [9.874, 3.232, 11.563], [2.765, 4.144, 6.408], [6.256, 7.944, 6.913], [7.745, 4.264, 10.564], [4.47, 1.614, 12.058], [8.501, 5.274, 8.15], [4.32, 2.785, 14.354], [6.557, 0.323, 5.575], [7.849, 10.387, 6.506], [7.511, 9.374, 11.724], [0.172, 8.183, 12.114], [1.267, 0.123, 5.38], [0.978, 2.462, 9.658], [5.297, 0.058, 7.864], [2.272, 2.344, 8.723], [1.971, 1.234, 7.594], [5.749, 4.013, 7.089], [7.004, 6.656, 6.294], [9.457, 7.505, 11.229], [9.842, 2.249, 23.184], [9.781, 3.873, 19.074], [9.608, 0.568, 19.496], [5.764, 5.764, 15.912], [3.909, 9.63, 19.064], [3.444, 3.998, 23.611], [2.002, 7.497, 22.089], [4.592, 5.746, 23.177], [0.988, 2.773, 15.635], [4.101, 1.899, 18.682], [1.405, 7.558, 19.84], [9.84, 5.748, 23.193], [5.842, 5.747, 21.592], [5.884, 0.496, 23.558], [0.259, 2.116, 19.539], [9.532, 8.53, 18.018], [8.692, 7.5, 23.62], [1.808, 3.798, 19.9], [8.696, 0.505, 23.619], [7.37, 4.529, 15.625], [8.693, 3.997, 23.614], [4.591, 9.244, 23.183], [5.868, 9.17, 19.434], [0.592, 9.242, 21.608], [7.172, 2.584, 17.825], [5.972, 2.392, 19.407], [6.482, 9.451, 17.574], [0.635, 4.0, 23.557], [1.567, 6.974, 16.444], [3.653, 9.257, 16.577], [7.144, 4.069, 19.973], [3.12, 9.245, 21.795], [4.651, 7.316, 19.197], [1.741, 0.539, 19.874], [0.154, 9.376, 19.391], [8.371, 2.25, 21.795], [0.636, 0.499, 23.557], [7.257, 7.499, 22.086], [2.489, 8.198, 12.078], [3.444, 7.497, 23.61], [9.843, 9.248, 23.194], [0.764, 5.546, 19.494], [8.37, 9.251, 21.808], [3.116, 5.747, 21.794], [8.272, 4.124, 17.641], [0.598, 2.248, 21.602], [4.195, 6.99, 16.569], [2.559, 5.771, 18.605], [0.59, 5.752, 21.606], [3.123, 2.246, 21.801], [5.885, 4.004, 23.558], [3.091, 3.735, 18.138], [3.444, 0.495, 23.614], [2.932, 7.786, 18.173], [1.292, 2.036, 17.795], [4.734, 4.259, 19.153], [7.076, 7.559, 20.006], [7.258, 0.5, 22.091], [6.623, 0.526, 19.953], [8.369, 5.75, 21.804], [5.884, 7.493, 23.553], [5.974, 5.846, 19.525], [7.255, 4.0, 22.086], [2.832, 0.44, 18.0], [4.591, 2.247, 23.19], [8.704, 0.681, 14.222], [5.845, 2.253, 21.607], [6.931, 5.71, 17.734], [0.634, 7.499, 23.567], [5.845, 9.243, 21.6], [2.006, 3.996, 22.085], [2.007, 0.496, 22.087], [4.526, 4.194, 16.324], [10.181, 7.875, 16.217], [10.433, 9.028, 14.741], [4.043, 3.089, 15.612], [1.669, 4.522, 16.768], [9.22, 6.353, 15.247], [1.354, 7.498, 12.357], [1.124, 5.758, 16.918], [4.487, 8.286, 16.157], [6.532, 0.18, 15.53], [5.745, 8.418, 15.593], [0.764, 1.151, 14.726], [0.929, 1.183, 12.012], [9.614, 3.757, 15.851], [10.287, 0.003, 13.274], [4.909, 5.149, 13.138], [6.315, 9.565, 16.249], [10.428, 5.896, 17.669], [1.491, 9.374, 17.878], [3.111, 2.369, 16.321], [5.64, 5.923, 13.99]]}, "structure_after_r2SCAN": {"cell_angstrom": [10.5, 10.5, 29.0], "elements": "Si O O O O O O Si O Si O O Si O Si Si O O O O O O O Si O Si Si Si O Si O O Si O Si O O O Si Si O O O O O O Si Si O O O O O O Si Si O O O O O Si Si O O O O Si O Si O Si Hf O O Hf O O Hf Hf Hf O O Hf O O Hf O O O O O O Hf Hf O O Hf O O O O O O O O Hf O O Hf O O Hf Hf O O Hf O O O O O O Hf O Hf O O O Hf O O O Hf Hf Hf Hf O O O O O Hf Hf O Zr O B O O B B B O O O O O Zr B B O O O O", "tags": "111010101010111010011001010101100011111010010110000111001101001101000001211112221112221121212212111211121112221221221211222121111212212121212222111111111111111111111", "positions_angstrom": [[8.271, 4.946, 14.698], [4.279, 7.572, 10.446], [0.849, 4.03, 13.899], [4.388, 4.452, 6.266], [1.217, 6.263, 12.536], [7.135, 4.186, 6.199], [3.72, 10.073, 10.48], [8.097, 5.47, 6.574], [6.418, 2.197, 13.495], [2.338, 1.19, 6.01], [5.978, 1.236, 10.002], [5.652, 2.505, 7.643], [5.768, 7.757, 9.811], [6.891, 6.607, 10.053], [8.833, 4.529, 11.608], [0.326, 8.301, 8.635], [8.058, 7.994, 12.003], [5.387, 7.601, 8.243], [7.51, 8.94, 7.177], [8.814, 10.382, 11.57], [3.264, 5.204, 13.578], [2.685, 3.723, 7.978], [7.8, 0.941, 7.767], [0.828, 2.667, 11.24], [9.202, 10.196, 5.621], [4.98, 2.665, 12.994], [0.176, 9.542, 5.953], [1.823, 4.808, 12.873], [9.549, 5.746, 5.873], [4.416, 1.023, 10.52], [9.476, 5.956, 11.177], [5.148, 8.707, 5.982], [6.307, 1.23, 8.415], [0.181, 9.492, 7.567], [3.024, 8.621, 10.548], [5.073, 4.174, 12.399], [9.602, 8.135, 9.686], [6.582, 10.112, 12.851], [7.303, 5.231, 9.301], [5.132, 10.328, 6.238], [8.292, 4.598, 13.146], [1.743, 5.409, 6.038], [5.978, 4.854, 8.48], [1.974, 3.814, 11.602], [0.517, 6.892, 7.845], [3.542, 1.993, 9.613], [7.051, 0.773, 13.897], [0.481, 6.482, 6.271], [0.49, 7.967, 5.485], [2.345, 2.781, 5.552], [3.814, 0.568, 5.692], [6.48, 9.123, 10.369], [1.76, 8.488, 9.504], [9.891, 3.346, 11.54], [2.765, 4.144, 6.408], [6.256, 7.944, 6.913], [7.689, 4.212, 10.499], [4.349, 1.57, 12.028], [8.501, 5.274, 8.15], [4.043, 2.663, 14.326], [6.557, 0.323, 5.575], [7.849, 10.387, 6.506], [7.481, 9.487, 11.637], [0.131, 8.258, 12.053], [1.267, 0.123, 5.38], [0.959, 2.465, 9.637], [5.297, 0.058, 7.864], [2.272, 2.344, 8.723], [1.971, 1.234, 7.594], [5.749, 4.013, 7.089], [7.004, 6.656, 6.294], [9.389, 7.566, 11.21], [9.112, 2.599, 22.933], [9.1, 4.204, 18.888], [8.973, 0.88, 19.141], [5.176, 5.931, 15.641], [3.275, 9.992, 18.748], [2.714, 4.348, 23.359], [1.272, 7.846, 21.838], [3.863, 6.096, 22.925], [0.408, 2.951, 15.457], [3.42, 2.201, 18.525], [0.814, 7.875, 19.598], [9.11, 6.098, 22.941], [5.112, 6.097, 21.34], [5.154, 0.846, 23.307], [-0.393, 2.428, 19.295], [8.987, 8.637, 17.868], [7.963, 7.849, 23.368], [1.134, 4.194, 19.654], [7.966, 0.855, 23.367], [6.818, 4.71, 15.432], [7.964, 4.347, 23.363], [3.861, 9.593, 22.931], [5.194, 9.51, 19.182], [-0.138, 9.591, 21.356], [6.458, 2.844, 17.607], [5.266, 2.717, 19.19], [5.873, 9.69, 17.357], [-0.095, 4.35, 23.306], [1.104, 7.287, 16.219], [3.081, 9.531, 16.292], [6.46, 4.408, 19.713], [2.39, 9.595, 21.544], [3.948, 7.635, 18.976], [1.064, 0.881, 19.641], [-0.456, 9.69, 19.131], [7.642, 2.599, 21.544], [-0.094, 0.848, 23.306], [6.528, 7.848, 21.834], [2.466, 8.272, 12.048], [2.714, 7.846, 23.358], [9.113, 9.597, 22.943], [0.064, 5.89, 19.238], [7.641, 9.6, 21.556], [2.386, 6.096, 21.542], [7.581, 4.356, 17.46], [-0.131, 2.597, 21.35], [3.755, 7.302, 16.305], [1.813, 6.078, 18.146], [-0.14, 6.101, 21.354], [2.393, 2.595, 21.549], [5.155, 4.353, 23.306], [2.464, 3.99, 17.881], [2.715, 0.844, 23.362], [2.332, 8.156, 17.841], [0.71, 2.421, 17.594], [4.046, 4.605, 18.923], [6.389, 7.886, 19.76], [6.528, 0.849, 21.839], [5.946, 0.862, 19.719], [7.64, 6.099, 21.553], [5.154, 7.843, 23.302], [5.297, 6.19, 19.256], [6.525, 4.349, 21.834], [2.198, 0.778, 17.646], [3.861, 2.596, 22.938], [8.603, 1.067, 14.006], [5.115, 2.603, 21.355], [6.261, 5.984, 17.466], [-0.096, 7.848, 23.316], [5.115, 9.592, 21.349], [1.276, 4.346, 21.833], [1.278, 0.845, 21.835], [4.037, 4.333, 16.111], [9.63, 7.966, 16.032], [9.938, 9.15, 14.594], [3.611, 3.166, 15.47], [1.27, 4.76, 16.354], [8.675, 6.467, 15.045], [1.311, 7.576, 12.238], [0.863, 6.017, 16.82], [3.991, 8.612, 15.883], [6.518, 0.337, 15.38], [5.21, 8.838, 15.282], [0.597, 1.157, 14.847], [0.916, 1.29, 12.046], [9.032, 3.875, 15.762], [10.159, 0.162, 13.208], [4.587, 5.224, 13.132], [5.91, 9.819, 16.011], [9.987, 6.09, 17.356], [0.878, 9.726, 17.618], [2.599, 2.531, 16.161], [5.399, 6.185, 13.703]]}, "run_times": ["melt and quench of 2 cells with the learned potential PET-MAD, 64 runs (165 atoms): 2,003 to 8,393 s each on 4 vCPUs (AMD EPYC, Intel Xeon).", "r²SCAN relaxation, 128 runs (165 atoms): 113 to 844 s each on 16 vCPUs (AMD EPYC, Intel Xeon).", "HSE06 single point, 4 runs (165 atoms): 447 to 680 s each on 16 vCPUs (AMD EPYC, Intel Xeon)."]}